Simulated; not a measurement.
{"formula": "C6H9N3S", "space_group": "P-1", "property": "electric field gradients and quadrupole couplings", "method": {"name": "r²SCAN+rVV10", "program": "dft", "known_error": "In our tests on 74 crystals, 83 quadrupole couplings of various elements lay typically 10% from the measured ones, and within 25% four times in five, though small ones can be far off."}, "notes": ["The gradients are for atoms at rest. Vzz is the tensor's principal value of largest size. A coupling is the size of eQVzz/h, for the isotope's tabulated quadrupole moment Q (Stone, IAEA, INDC(NDS)-0833, 2021). A site's number counts its element's sites in the structure's order.", "Our tests had no ²H, and no ¹⁴N in a molecule. Where water or a CH₃, NH₃ or NH₄ group turns, a measured coupling is an average, and can be far smaller.", "The remaining notes are on the crystal's structure and ground state.", "In a crystal of molecules, the gap in r²SCAN+rVV10 was typically 35 to 45% narrower than by G₀W₀ in our tests."], "caution": "Some of these results are doubtful; see the notes after them.", "structure": {"cell": {"a": 8.358, "b": 9.152, "c": 10.563, "alpha": 66.73, "beta": 73.53, "gamma": 76.2}, "sites": [["C", "2i", 0.0701, 0.3691, 0.3387], ["C", "2i", 0.0743, 0.2417, 0.9742], ["C", "2i", 0.0899, 0.7064, 0.0388], ["C", "2i", 0.0998, 0.6361, 0.6167], ["C", "2i", 0.1442, 0.2295, 0.3052], ["C", "2i", 0.1456, 0.144, 0.8914], ["C", "2i", 0.2178, 0.6064, 0.9659], ["C", "2i", 0.2317, 0.5099, 0.5804], ["C", "2i", 0.2526, 0.7563, 0.1831], ["C", "2i", 0.2678, 0.8477, 0.5869], ["C", "2i", 0.3211, 0.0599, 0.8718], ["C", "2i", 0.3259, 0.1851, 0.2486], ["H", "2i", 0.1349, 0.4631, 0.3288], ["H", "2i", 0.1343, 0.2689, 0.0384], ["H", "2i", 0.1292, 0.9327, 0.267], ["H", "2i", 0.1395, 1.0169, 0.6767], ["H", "2i", 0.159, 0.582, 0.8977], ["H", "2i", 0.1698, 0.4078, 0.6011], ["H", "2i", 0.2666, 0.4931, 0.0394], ["H", "2i", 0.2988, 0.5495, 0.4704], ["H", "2i", 0.3236, 0.8332, 0.3102], ["H", "2i", 0.3276, 0.6663, 0.9022], ["H", "2i", 0.3273, 0.4702, 0.644], ["H", "2i", 0.3275, 0.9492, 0.8539], ["H", "2i", 0.3455, 0.161, 0.1515], ["H", "2i", 0.3491, 0.0379, 0.5864], ["H", "2i", 0.3723, 0.0317, 0.9643], ["H", "2i", 0.3945, 0.2827, 0.2269], ["H", "2i", 0.3808, 0.0771, 0.3244], ["H", "2i", 0.4022, 0.1373, 0.7818], ["N", "2i", 0.0289, 0.1396, 0.3283], ["N", "2i", 0.0342, 0.1356, 0.828], ["N", "2i", 0.1117, 0.7719, 0.1297], ["N", "2i", 0.1219, 0.7791, 0.6224], ["N", "2i", 0.234, 0.8517, 0.2555], ["N", "2i", 0.249, 0.9765, 0.6202], ["S", "2i", 0.4279, 0.6281, 0.1606], ["S", "2i", 0.4541, 0.7724, 0.5064]], "relaxed_in": "r²SCAN+rVV10", "starting_structure": "a measured one from the Crystallography Open Database"}, "values": {"sites": {"C1": {"Vzz_1e21_V_per_m2": 1.49, "asymmetry": 0.21}, "C2": {"Vzz_1e21_V_per_m2": 1.4, "asymmetry": 0.15}, "C3": {"Vzz_1e21_V_per_m2": -3.12, "asymmetry": 0.07}, "C4": {"Vzz_1e21_V_per_m2": -3.28, "asymmetry": 0.03}, "C5": {"Vzz_1e21_V_per_m2": 2.61, "asymmetry": 0.6}, "C6": {"Vzz_1e21_V_per_m2": 2.54, "asymmetry": 0.61}, "C7": {"Vzz_1e21_V_per_m2": 1.25, "asymmetry": 0.31}, "C8": {"Vzz_1e21_V_per_m2": 1.44, "asymmetry": 0.13}, "C9": {"Vzz_1e21_V_per_m2": -2.6, "asymmetry": 0.83}, "C10": {"Vzz_1e21_V_per_m2": -2.51, "asymmetry": 0.98}, "C11": {"Vzz_1e21_V_per_m2": 0.85, "asymmetry": 0.18}, "C12": {"Vzz_1e21_V_per_m2": 0.97, "asymmetry": 0.46}, "H1": {"Vzz_1e21_V_per_m2": 2.98, "asymmetry": 0.06, "isotope": "2H", "quadrupole_coupling_size_MHz": 0.206, "highest_NQR_line_MHz": 0.158}, "H2": {"Vzz_1e21_V_per_m2": 3.05, "asymmetry": 0.08, "isotope": "2H", "quadrupole_coupling_size_MHz": 0.21, "highest_NQR_line_MHz": 0.162}, "H3": {"Vzz_1e21_V_per_m2": 3.32, "asymmetry": 0.14, "isotope": "2H", "quadrupole_coupling_size_MHz": 0.229, "highest_NQR_line_MHz": 0.18}, "H4": {"Vzz_1e21_V_per_m2": 3.29, "asymmetry": 0.14, "isotope": "2H", "quadrupole_coupling_size_MHz": 0.227, "highest_NQR_line_MHz": 0.178}, "H5": {"Vzz_1e21_V_per_m2": 2.77, "asymmetry": 0.04, "isotope": "2H", "quadrupole_coupling_size_MHz": 0.192, "highest_NQR_line_MHz": 0.146}, "H6": {"Vzz_1e21_V_per_m2": 2.76, "asymmetry": 0.05, "isotope": "2H", "quadrupole_coupling_size_MHz": 0.191, "highest_NQR_line_MHz": 0.146}, "H7": {"Vzz_1e21_V_per_m2": 2.82, "asymmetry": 0.03, "isotope": "2H", "quadrupole_coupling_size_MHz": 0.195, "highest_NQR_line_MHz": 0.148}, "H8": {"Vzz_1e21_V_per_m2": 2.74, "asymmetry": 0.04, "isotope": "2H", "quadrupole_coupling_size_MHz": 0.189, "highest_NQR_line_MHz": 0.144}, "H9": {"Vzz_1e21_V_per_m2": 3.35, "asymmetry": 0.16, "isotope": "2H", "quadrupole_coupling_size_MHz": 0.232, "highest_NQR_line_MHz": 0.183}, "H10": {"Vzz_1e21_V_per_m2": 2.8, "asymmetry": 0.04, "isotope": "2H", "quadrupole_coupling_size_MHz": 0.194, "highest_NQR_line_MHz": 0.147}, "H11": {"Vzz_1e21_V_per_m2": 2.7, "asymmetry": 0.05, "isotope": "2H", "quadrupole_coupling_size_MHz": 0.186, "highest_NQR_line_MHz": 0.142}, "H12": {"Vzz_1e21_V_per_m2": 2.83, "asymmetry": 0.03, "isotope": "2H", "quadrupole_coupling_size_MHz": 0.196, "highest_NQR_line_MHz": 0.148}, "H13": {"Vzz_1e21_V_per_m2": 2.79, "asymmetry": 0.04, "isotope": "2H", "quadrupole_coupling_size_MHz": 0.193, "highest_NQR_line_MHz": 0.147}, "H14": {"Vzz_1e21_V_per_m2": 3.18, "asymmetry": 0.17, "isotope": "2H", "quadrupole_coupling_size_MHz": 0.22, "highest_NQR_line_MHz": 0.174}, "H15": {"Vzz_1e21_V_per_m2": 2.83, "asymmetry": 0.04, "isotope": "2H", "quadrupole_coupling_size_MHz": 0.195, "highest_NQR_line_MHz": 0.148}, "H16": {"Vzz_1e21_V_per_m2": 2.76, "asymmetry": 0.05, "isotope": "2H", "quadrupole_coupling_size_MHz": 0.191, "highest_NQR_line_MHz": 0.145}, "H17": {"Vzz_1e21_V_per_m2": 2.73, "asymmetry": 0.03, "isotope": "2H", "quadrupole_coupling_size_MHz": 0.189, "highest_NQR_line_MHz": 0.143}, "H18": {"Vzz_1e21_V_per_m2": 2.76, "asymmetry": 0.04, "isotope": "2H", "quadrupole_coupling_size_MHz": 0.191, "highest_NQR_line_MHz": 0.145}, "N1": {"Vzz_1e21_V_per_m2": 9.14, "asymmetry": 0.72, "Vzz_axis": "at 57° to its shortest bond (to C)", "isotope": "14N", "quadrupole_coupling_size_MHz": 4.52, "highest_NQR_line_MHz": 4.21}, "N2": {"Vzz_1e21_V_per_m2": 9.02, "asymmetry": 0.74, "Vzz_axis": "at 57° to its shortest bond (to C)", "isotope": "14N", "quadrupole_coupling_size_MHz": 4.46, "highest_NQR_line_MHz": 4.17}, "N3": {"Vzz_1e21_V_per_m2": -7.42, "asymmetry": 0.41, "Vzz_axis": "at 90° to its shortest bond (to N)", "isotope": "14N", "quadrupole_coupling_size_MHz": 3.67, "highest_NQR_line_MHz": 3.12}, "N4": {"Vzz_1e21_V_per_m2": -7.41, "asymmetry": 0.39, "Vzz_axis": "at 90° to its shortest bond (to N)", "isotope": "14N", "quadrupole_coupling_size_MHz": 3.66, "highest_NQR_line_MHz": 3.1}, "N5": {"Vzz_1e21_V_per_m2": -6.36, "asymmetry": 0.43, "Vzz_axis": "at 87° to the line to its nearest atom, an H", "isotope": "14N", "quadrupole_coupling_size_MHz": 3.14, "highest_NQR_line_MHz": 2.69}, "N6": {"Vzz_1e21_V_per_m2": -5.91, "asymmetry": 0.48, "Vzz_axis": "at 89° to the line to its nearest atom, an H", "isotope": "14N", "quadrupole_coupling_size_MHz": 2.92, "highest_NQR_line_MHz": 2.54}, "S1": {"Vzz_1e21_V_per_m2": 20.5, "asymmetry": 0.98, "isotope": "33S", "quadrupole_coupling_size_MHz": 34.4, "highest_NQR_line_MHz": 19.7}, "S2": {"Vzz_1e21_V_per_m2": 21.0, "asymmetry": 0.8, "isotope": "33S", "quadrupole_coupling_size_MHz": 35.3, "highest_NQR_line_MHz": 19.4}}}, "ground_state": {"method": "r²SCAN+rVV10", "program": "dft", "energy_above_hull_meV_per_atom": 179, "magnetic_order": "none"}, "notes_on_the_results": {"notes": ["By Löwdin's projections, N1's p orbital along the axis of Vzz holds 0.98 electrons, and the two across it 1.42 each on average; N2's p orbital along the axis of Vzz holds 0.98 electrons, and the two across it 1.42 each on average; N3's p orbital along the axis of Vzz holds 1.50 electrons, and the two across it 1.13 each on average. These counts move charge from anions to cations, so they compare only between sites with like neighbours, and to about 0.03 electron. In our tests such counts followed large changes of a gradient, but not always those of about 10%.", "Where the asymmetry is near 1, Vzz's sign and axis say little.", "The remaining notes are on the crystal's structure and ground state.", "Its volume ends 6% smaller than in the measured structure from which it began. The calculation leaves out thermal and zero-point expansion."]}, "run_times": {"this_property": ["r²SCAN+rVV10 single point with electric field gradients (76 atoms, 60 k-points): 40 s on 16 vCPUs (Intel Xeon).", "r²SCAN+rVV10 single point (76 atoms, 60 k-points): 64 s on 16 vCPUs (Intel Xeon).", "Together these used 28 vCPU-minutes."]}}